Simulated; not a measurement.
{"formula": "TlMn3O8", "space_group": "C2/m", "property": "band gap", "method": {"name": "HSE06, without phonons or spin–orbit coupling", "program": "The DFT code, with its own PAW data", "known_error": "In our tests on 44 magnetic insulators of 3d metals, HSE06 missed the measured gap, mostly an edge of absorption, by 0.7 eV on average, and was usually too wide."}, "notes": ["Spin–orbit coupling, which is left out, may narrow or close this gap.", "In our tests on 202 insulators with thallium, it took 0.15 eV off the gap in the median, and up to 1.0.", "HSE06 can hold up moments and open a false gap in a compound that is really a metal, as many with one d electron or a mixed valence are.", "HSE06 with spin–orbit coupling isn't set up here for magnets.", "The remaining notes are on the crystal's structure and ground state.", "r²SCAN+U can choose the wrong magnetic order, or give one to a crystal that really has none."], "caution": "The crystal's structure or ground state is in some doubt; see the notes after the results.", "structure": {"cell": {"a": 8.049, "b": 5.427, "c": 7.717, "beta": 97.22}, "sites": [["Tl", "2a", 0, 0, 0], ["Mn", "2c", 0, 0, 0.5], ["Mn", "4i", 0.3872, 0, 0.6965], ["O", "4i", 0.2364, 0, 0.5234], ["O", "4i", 0.3182, 0, 0.8831], ["O", "8j", -0.0041, 0.2446, 0.3204]], "relaxed_in": "r²SCAN+U (U = 1.7 eV on Mn)", "starting_structure": "a guess, made by putting other elements into another crystal's structure, and relaxing or resizing it with learned potentials"}, "values": {"band_gap_eV": 0.12, "gap_type": null, "least_direct_gap_eV": null, "band_gap_with_spin_orbit_eV": null, "sizes_of_the_largest_moments_within_atomic_spheres_μB": {"Mn": 2.95, "O": 0.26}}, "ground_state": {"method": "r²SCAN+U", "program": "dft", "energy_above_hull_meV_per_atom": 302, "band_gap_eV": 0.0, "band_gap_with_spin_orbit_eV": 0.0, "magnetic_order": "ferromagnetic", "kind_of_order_is_decided_in_this_method": false}, "notes_on_the_results": {"notes": ["By itself the majority spin has a gap of 0.12 eV, and the minority spin one of 2.88.", "The band edges were sought over the whole zone, but the least direct gap wasn't.", "HSE06's state is the lowest that the DFT code found in a search among other orbitals, spin states and valences, in the ground state's cell and magnetic order.", "It lies 0.5 meV per atom below the state that HSE06 reaches without a search, which over the whole zone has no gap, or one under 0.05 eV.", "So the result hangs on a very small difference in energy.", "Atoms of O whose moments are alike in size in r²SCAN+U, at about 0.10 μB, have from 0.10 to 0.26 μB in it.", "Its electrons have less symmetry than the structure, which wasn't relaxed in that state.", "A distortion would probably widen the gap.", "The search can miss a lower state, and doesn't try orders of the charges or orbitals that need a larger cell.", "The gap is from a k-mesh of 108 points, and is 2% narrower on one of 256.", "The remaining notes are on the crystal's structure and ground state.", "The magnetic order is undecided, since the lowest states are too close to rank with confidence.", "The ground state's Fermi level lies about 0.4 eV below a gap of about 0.3 eV, with 1 hole between them for every 12 atoms.", "The crystal comes out as a metal with its U, which suits insulators: a U favours moments, and an order of charges or orbitals that would open a gap can be missed."]}, "run_times": {"this_property": ["HSE06 single point (12 atoms, 108 k-points, spin-polarised): 3.0 min on 16 vCPUs (Intel Xeon).", "HSE06 search for a lower state of the electrons (12 atoms, 108 k-points, spin-polarised): 25 min on 16 vCPUs (Intel Xeon).", "HSE06 single point with a search for the band edges (12 atoms, 108 k-points, spin-polarised): 99 s on 16 vCPUs (Intel Xeon).", "HSE06 single point with a search for the band edges, on a denser k-mesh (12 atoms, 256 k-points, spin-polarised): 6.1 min on 16 vCPUs (Intel Xeon).", "HSE06 single point, repeated for the band edges of the state without a search (12 atoms, 108 k-points, spin-polarised): 1.9 min on 16 vCPUs (Intel Xeon).", "HSE06 single point for the band edges of the state without a search (12 atoms, 108 k-points, spin-polarised): 49 s on 16 vCPUs (Intel Xeon).", "Together these used 10 vCPU-hours."]}}